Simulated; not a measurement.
{"formula": "ScZr3Zn8", "space_group": "R3m", "property": "a calculation that gave no result", "of": {"calculation": "magnetocrystalline anisotropy", "settings": {"functional": "r2SCAN", "self-consistent": false}}, "method": {"name": "magnetocrystalline anisotropy, for the crystal as relaxed in r²SCAN", "program": "dft"}, "notes": ["The remaining notes are on the crystal's structure and ground state.", "r²SCAN can give a metal moments that are too large, or that the real one lacks, and can choose the wrong order."], "structure": {"cell": {"a": 5.199, "c": 25.488}, "sites": [["Sc", "3a", 0, 0, 0], ["Zr", "3a", 0, 0, 0.1257], ["Zr", "3a", 0, 0, 0.4991], ["Zr", "3a", 0, 0, 0.6237], ["Zn", "3a", 0, 0, 0.312], ["Zn", "3a", 0, 0, 0.812], ["Zn", "9b", 0.167, 0.833, 0.3952], ["Zn", "9b", 0.1667, 0.8333, 0.8957]], "relaxed_in": "r²SCAN", "starting_structure": "a calculated one from the Alexandria database"}, "ground_state": {"method": "r²SCAN", "program": "dft", "energy_above_hull_meV_per_atom": 15, "magnetic_order": "ferromagnetic"}, "notes_on_the_results": {"notes": ["The anisotropy is not settled, since the spins' response to spin–orbit coupling could not be solved."]}, "run_times": {"this_calculation": ["r²SCAN single point with force-theorem magnetic anisotropy, stopped by an error (12 atoms, 196 k-points, spin-polarised): 55 s on 16 vCPUs (AMD EPYC)."]}}